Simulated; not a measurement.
{"material": "Sn on ZnSe(110)", "family": "semiconductors under one contact", "design": {"semiconductor": "ZnSe", "face": "(110)", "contact": "Sn"}, "name": "Sn on ZnSe(110)", "semiconductor": "ZnSe", "semiconductor_face": "(110)", "contact": "Sn", "contact_structure": "white tin", "contact_space_group": "I4_1/amd", "spin": "none, so any magnetic order is left out", "terminating_element": null, "segregated_element": null, "method": "Periodic cells of alternating semiconductor and contact, each with two interfaces and its own orientation of the contact, which takes the strain. The learned potential PET-MAD chose each cell's endings and arrangement. Our DFT code then relaxed all but the semiconductor's middle in r²SCAN (PAW, 480 eV). A barrier joins r²SCAN's Fermi level to the bulk's HSE06 band edges through the electrostatic potential in that middle, with spin–orbit coupling in the valence edge. It and the interface energy are means of the cell's two interfaces. The interface energy is against the bulk semiconductor and the strained contact, whose strain energy is the learned potential's, at the chemical potentials given, and against the pure element for any added atoms. A relaxation has settled once its forces are under 0.12 eV/Å and the next step promises under 0.03 eV, or once they are under 0.35 eV/Å and two steps have gained under 0.03 eV.", "check_against_measurements": {"summary": "The calculated electron barriers were compared with 84 published values, for cleanly laid metals and a few silicides on 16 semiconductors, and their difference between two semiconductors under one contact was 0.42 eV off (root mean square), or 0.38 eV without two partly finished cases. Diamond, SiC, GaN and ZnO were then set aside, as their barriers had been 0.6 to 1.2 eV off in separate checks of changing the contact, and on the other eleven it was 0.30 eV off, against 0.58 eV for predicting none, with barriers that were 0.16 eV too low on average, and nearly 0.4 eV on ZnS, ZnTe and CdTe. The difference between two contacts on one III–V crystal was worse than predicting none, and so was that between two nitrides or other such compounds on Si or Ge. On Ge, counting a later comparison, six of the seven contacts that were calculated under 0.35 eV measure 0.49 to 0.60. The ordered alloys, InAs, GaSb, AlSb, AlP, BP, BAs, BeTe, CdSe, the polar faces of CdS, compound contacts on any of these but Si and Ge, hole barriers, interface energies and the effect of changing the face are unchecked.", "properties": {"electron barrier": {"bar": "missed, with an error in a change of 0.42 eV, against a bar of 0.40 and 1.50 for predicting no change, once two partly finished cases are counted", "least_change_taken_as_resolved": "0.45 eV"}}, "failed": {"a barrier's change between two contacts on one III–V crystal": "an error in a change of 0.22 eV, against a bar of 0.40 and 0.17 for predicting no change", "a barrier's change between two nitrides or other such compounds on Si or Ge": "an error in a change of 0.36 eV, against a bar of 0.40 and 0.26 for predicting no change"}}, "notes": ["every interface is clean and at 0 K; the search lets the outer 3 to 4 Å of each crystal mix, which for a reactive metal can take up most or all of the contact, as that may be only 11 Å thick", "the search is short and can miss the lowest arrangement, and the barriers have no image lowering or band bending", "the k-mesh is shifted to leave out the zone's centre, so states at a band's very edge aren't sampled; a negative barrier means that the Fermi level lies in the band, and its size is rough", "VASP supplied the band edges' small steps from the k-mesh to the true extrema, and the spin–orbit shift"], "caution": "Some of these results are doubtful; see the notes after them.", "electron_barrier_eV": 0.78, "hole_barrier_eV": 1.51, "hse06_band_gap_eV": 2.29, "interface_energy_J_per_m2": 0.55, "values_are": "means over the cells", "cells_without_a_result": 0, "barrier_standard_error_eV": 0.07, "barrier_standard_error_is": "from the 0.14 eV by which such a contact's cells usually scatter", "chemical_potentials_against_the_elements_eV": {"Zn": -0.85, "Se": -0.85, "Sn": 0.0}, "cells": [{"contact_face": "(110)", "contact_strains_percent": [1.7, -3.7], "area_angstrom2": 90.8, "formula": "Se52Sn56Zn44", "electron_barrier_eV": 0.79, "hole_barrier_eV": 1.5, "interface_energy_J_per_m2": 0.44, "rough_electron_barriers_at_the_semiconductors_upper_and_lower_faces_from_the_field_in_its_middle_eV": [0.92, 0.66], "k_mesh": [4, 2, 1], "largest_force_eV_per_angstrom": 0.052, "relaxation_settled": true, "thickest_mixed_layer_angstrom": 0.0, "contact_atoms": 56, "contact_atoms_over_3.6_angstrom_from_the_semiconductors": 44, "structure_from_the_learned_potential": {"lattice_angstrom": [[-8.015, 0.0, 0.0], [-4.007, -11.334, 0.0], [-4.691, -6.178, 42.956]], "species": ["Sn", "Sn", "Sn", "Sn", "Sn", "Sn", "Sn", "Sn", "Sn", "Sn", "Sn", "Sn", "Sn", "Sn", "Se", "Se", "Se", "Se", "Se", "Se", "Se", "Se", "Zn", "Zn", "Zn", "Zn", "Zn", "Zn", "Zn", "Zn", "Se", "Se", "Se", "Se", "Se", "Se", "Se", "Se", "Zn", "Zn", "Zn", "Zn", "Se", "Se", "Se", "Se", "Zn", "Zn", "Zn", "Zn", "Se", "Se", "Se", "Se", "Zn", "Zn", "Zn", "Zn", "Se", "Se", "Se", "Se", "Zn", "Zn", "Zn", "Zn", "Se", "Se", "Se", "Se", "Zn", "Zn", "Zn", "Zn", "Se", "Se", "Se", "Se", "Zn", "Zn", "Zn", "Zn", "Se", "Se", "Se", "Se", "Zn", "Zn", "Zn", "Zn", "Se", "Se", "Se", "Se", "Zn", "Zn", "Zn", "Zn", "Zn", "Zn", "Zn", "Zn", "Se", "Se", "Se", "Se", "Se", "Se", "Se", "Se", "Sn", "Sn", "Sn", "Sn", "Sn", "Sn", "Sn", "Sn", "Sn", "Sn", "Sn", "Sn", "Sn", "Sn", "Sn", "Sn", "Sn", "Sn", "Sn", "Sn", "Sn", "Sn", "Sn", "Sn", "Sn", "Sn", "Sn", "Sn", "Sn", "Sn", "Sn", "Sn", "Sn", "Sn", "Sn", "Sn", "Sn", "Sn", "Sn", "Sn", "Sn", "Sn"], "cartesian_positions_angstrom": [[-6.003, -0.495, -16.252], [-2.001, -0.876, -16.356], [-5.743, -3.41, -15.918], [-2.572, -3.619, -15.491], [-1.829, -8.093, -16.279], [-6.47, -7.899, -16.191], [-4.059, -6.292, -15.405], [-3.964, 1.154, -14.744], [-8.107, -5.337, -15.781], [-4.212, -10.01, -15.352], [-6.017, -3.04, -12.574], [-2.03, -2.983, -12.476], [-9.969, -8.722, -12.551], [-6.023, -8.732, -12.51], [-8.022, -1.223, -12.197], [-4.032, -1.24, -12.119], [-8.0, -6.894, -12.157], [-3.992, -6.916, -12.144], [-6.016, -4.243, -10.028], [-6.009, -9.932, -9.997], [-10.018, -9.918, -10.022], [-1.998, -4.252, -10.01], [-8.008, -0.046, -10.033], [-4.014, -0.028, -9.984], [-8.001, -5.71, -10.02], [-4.016, -5.685, -10.013], [-6.008, -8.494, -7.993], [-10.018, -8.499, -8.0], [-6.013, -2.84, -8.002], [-1.999, -2.824, -7.994], [-8.01, -1.422, -8.025], [-4.011, -1.432, -8.007], [-4.005, -7.086, -8.023], [-8.015, -7.093, -8.018], [-10.018, -9.918, -6.011], [-6.011, -9.918, -6.011], [-6.011, -4.25, -6.011], [-2.004, -4.25, -6.011], [-8.014, -5.667, -6.011], [-4.007, -5.667, -6.011], [-4.007, 0.0, -6.011], [0.0, 0.0, -6.011], [-8.014, -7.084, -4.007], [-4.007, -7.084, -4.007], [-4.007, -1.417, -4.007], [-8.014, -1.417, -4.007], [-6.011, -2.834, -4.007], [-2.004, -2.834, -4.007], [-6.011, -8.501, -4.007], [-10.018, -8.501, -4.007], [-6.011, -4.25, -2.004], [-2.004, -4.25, -2.004], [-6.011, -9.918, -2.004], [-10.018, -9.918, -2.004], [-4.007, 0.0, -2.004], [0.0, 0.0, -2.004], [-4.007, -5.667, -2.004], [-8.014, -5.667, -2.004], [-4.007, -1.417, 0.0], [-8.014, -1.417, 0.0], [-4.007, -7.084, 0.0], [-8.014, -7.084, 0.0], [-6.011, -8.501, 0.0], [-10.018, -8.501, 0.0], [-2.004, -2.834, 0.0], [-6.011, -2.834, 0.0], [-6.011, -9.918, 2.004], [-10.018, -9.918, 2.004], [-2.004, -4.25, 2.004], [-6.011, -4.25, 2.004], [-4.007, -5.667, 2.004], [-8.014, -5.667, 2.004], [0.0, 0.0, 2.004], [-4.007, 0.0, 2.004], [-4.007, -7.084, 4.007], [-8.014, -7.084, 4.007], [-8.014, -1.417, 4.007], [-4.007, -1.417, 4.007], [-2.004, -2.834, 4.007], [-6.011, -2.834, 4.007], [-10.018, -8.501, 4.007], [-6.011, -8.501, 4.007], [-2.004, -4.25, 6.011], [-6.011, -4.25, 6.011], [-10.018, -9.918, 6.011], [-6.011, -9.918, 6.011], [0.0, 0.0, 6.011], [-4.007, 0.0, 6.011], [-8.014, -5.667, 6.011], [-4.007, -5.667, 6.011], [-7.99, -1.47, 7.989], [-4.002, -7.058, 8.028], [-4.024, -1.449, 8.027], [-8.031, -7.067, 8.004], [-6.017, -8.422, 7.932], [-10.025, -8.47, 7.98], [-2.004, -2.83, 8.016], [-6.0, -2.956, 8.109], [-4.088, -5.588, 9.991], [-8.019, -0.04, 9.928], [-7.9, -5.635, 9.975], [-4.013, -0.022, 9.994], [-6.015, -9.913, 9.885], [-10.034, -9.939, 9.969], [-1.98, -4.267, 10.044], [-6.01, -4.16, 10.218], [-3.963, -7.023, 12.075], [-8.03, -7.081, 12.02], [-8.293, -1.03, 12.144], [-3.988, -1.128, 12.213], [-6.01, -8.772, 12.329], [-9.986, -8.888, 12.517], [-1.946, -3.144, 12.566], [-6.26, -1.411, 13.941], [-2.538, 0.194, 14.29], [-7.048, -4.384, 13.959], [-2.733, -6.174, 14.768], [-12.043, -11.185, 16.047], [-8.061, -9.3, 16.183], [-4.71, -4.35, 15.765], [-8.02, -6.295, 16.11], [-4.017, -8.212, 16.363], [-3.913, -1.624, 16.366], [-8.039, -2.963, 16.426], [-6.192, -1.305, 18.194], [-6.203, -11.054, 18.157], [-10.144, -9.572, 18.254], [-6.184, -4.717, 18.316], [-2.19, -3.112, 18.343], [-6.213, -7.885, 18.237], [-10.258, -6.156, 18.166], [-8.42, -1.44, 20.28], [-4.226, 0.162, 20.449], [-4.342, -9.532, 20.353], [-8.303, -4.718, 20.45], [-4.421, -3.015, 20.323], [-8.481, -7.819, 20.222], [-4.345, -6.36, 20.324], [-6.492, -2.91, 22.438], [-2.427, -1.393, 22.551], [-10.495, -11.091, 22.491], [-6.43, -6.267, 22.508], [-2.655, -4.65, 22.31], [-6.554, -9.386, 22.422], [-10.433, -7.839, 22.515], [-8.718, -3.287, 24.32], [-4.636, -1.412, 24.485], [-8.736, 0.393, 24.326], [-8.664, -6.282, 24.548], [-4.664, -4.549, 24.53], [-8.675, -9.608, 24.52], [-4.585, -7.905, 24.575]]}, "structure_relaxed_in_r2scan": {"lattice_angstrom": [[-8.015, 0.0, 0.0], [-4.007, -11.334, 0.0], [-4.645, -6.162, 42.929]], "species": ["Sn", "Sn", "Sn", "Sn", "Sn", "Sn", "Sn", "Sn", "Sn", "Sn", "Sn", "Sn", "Sn", "Sn", "Se", "Se", "Se", "Se", "Se", "Se", "Se", "Se", "Zn", "Zn", "Zn", "Zn", "Zn", "Zn", "Zn", "Zn", "Se", "Se", "Se", "Se", "Se", "Se", "Se", "Se", "Zn", "Zn", "Zn", "Zn", "Se", "Se", "Se", "Se", "Zn", "Zn", "Zn", "Zn", "Se", "Se", "Se", "Se", "Zn", "Zn", "Zn", "Zn", "Se", "Se", "Se", "Se", "Zn", "Zn", "Zn", "Zn", "Se", "Se", "Se", "Se", "Zn", "Zn", "Zn", "Zn", "Se", "Se", "Se", "Se", "Zn", "Zn", "Zn", "Zn", "Se", "Se", "Se", "Se", "Zn", "Zn", "Zn", "Zn", "Se", "Se", "Se", "Se", "Zn", "Zn", "Zn", "Zn", "Zn", "Zn", "Zn", "Zn", "Se", "Se", "Se", "Se", "Se", "Se", "Se", "Se", "Sn", "Sn", "Sn", "Sn", "Sn", "Sn", "Sn", "Sn", "Sn", "Sn", "Sn", "Sn", "Sn", "Sn", "Sn", "Sn", "Sn", "Sn", "Sn", "Sn", "Sn", "Sn", "Sn", "Sn", "Sn", "Sn", "Sn", "Sn", "Sn", "Sn", "Sn", "Sn", "Sn", "Sn", "Sn", "Sn", "Sn", "Sn", "Sn", "Sn", "Sn", "Sn"], "cartesian_positions_angstrom": [[-6.045, -0.463, -16.178], [-2.002, -0.738, -16.198], [-5.741, -3.426, -15.758], [-2.504, -3.544, -15.568], [-1.824, -7.97, -16.179], [-6.35, -7.951, -16.251], [-4.111, -6.133, -15.32], [-3.955, 1.223, -14.767], [-8.136, -5.348, -15.827], [-4.141, -9.844, -15.231], [-6.041, -3.07, -12.523], [-2.042, -3.013, -12.485], [-9.977, -8.716, -12.604], [-6.001, -8.755, -12.54], [-8.038, -1.241, -12.212], [-4.053, -1.27, -12.139], [-7.986, -6.887, -12.197], [-3.986, -6.87, -12.167], [-6.021, -4.266, -9.984], [-6.022, -9.947, -10.008], [-10.03, -9.92, -10.046], [-1.991, -4.258, -9.999], [-8.015, -0.053, -10.055], [-4.032, -0.041, -10.014], [-8.008, -5.74, -10.047], [-4.006, -5.687, -10.022], [-6.014, -8.503, -8.016], [-10.024, -8.512, -8.026], [-6.017, -2.831, -8.003], [-1.998, -2.821, -8.004], [-8.012, -1.414, -8.021], [-4.011, -1.427, -8.006], [-4.008, -7.093, -8.019], [-8.021, -7.099, -8.016], [-10.018, -9.918, -6.011], [-6.011, -9.918, -6.011], [-6.011, -4.25, -6.011], [-2.004, -4.25, -6.011], [-8.014, -5.667, -6.011], [-4.007, -5.667, -6.011], [-4.007, 0.0, -6.011], [0.0, 0.0, -6.011], [-8.014, -7.084, -4.007], [-4.007, -7.084, -4.007], [-4.007, -1.417, -4.007], [-8.014, -1.417, -4.007], [-6.011, -2.834, -4.007], [-2.004, -2.834, -4.007], [-6.011, -8.501, -4.007], [-10.018, -8.501, -4.007], [-6.011, -4.25, -2.004], [-2.004, -4.25, -2.004], [-6.011, -9.918, -2.004], [-10.018, -9.918, -2.004], [-4.007, 0.0, -2.004], [0.0, 0.0, -2.004], [-4.007, -5.667, -2.004], [-8.014, -5.667, -2.004], [-4.007, -1.417, 0.0], [-8.014, -1.417, 0.0], [-4.007, -7.084, 0.0], [-8.014, -7.084, 0.0], [-6.011, -8.501, 0.0], [-10.018, -8.501, 0.0], [-2.004, -2.834, 0.0], [-6.011, -2.834, 0.0], [-6.011, -9.918, 2.004], [-10.018, -9.918, 2.004], [-2.004, -4.25, 2.004], [-6.011, -4.25, 2.004], [-4.007, -5.667, 2.004], [-8.014, -5.667, 2.004], [0.0, 0.0, 2.004], [-4.007, 0.0, 2.004], [-4.007, -7.084, 4.007], [-8.014, -7.084, 4.007], [-8.014, -1.417, 4.007], [-4.007, -1.417, 4.007], [-2.004, -2.834, 4.007], [-6.011, -2.834, 4.007], [-10.018, -8.501, 4.007], [-6.011, -8.501, 4.007], [-2.004, -4.25, 6.011], [-6.011, -4.25, 6.011], [-10.018, -9.918, 6.011], [-6.011, -9.918, 6.011], [0.0, 0.0, 6.011], [-4.007, 0.0, 6.011], [-8.014, -5.667, 6.011], [-4.007, -5.667, 6.011], [-7.977, -1.468, 7.979], [-3.996, -7.056, 8.017], [-4.016, -1.445, 8.02], [-8.02, -7.065, 7.999], [-6.01, -8.428, 7.95], [-10.019, -8.467, 7.99], [-1.995, -2.821, 8.023], [-5.989, -2.952, 8.117], [-4.064, -5.576, 9.981], [-8.006, -0.045, 9.931], [-7.881, -5.64, 9.989], [-3.996, -0.023, 10.004], [-5.998, -9.919, 9.884], [-10.021, -9.94, 9.953], [-1.955, -4.259, 10.031], [-5.991, -4.161, 10.207], [-3.93, -7.0, 12.047], [-7.991, -7.087, 12.021], [-8.266, -1.031, 12.143], [-3.984, -1.118, 12.214], [-5.956, -8.787, 12.358], [-9.968, -8.872, 12.492], [-1.936, -3.115, 12.545], [-6.264, -1.437, 13.953], [-2.618, 0.127, 14.421], [-7.06, -4.4, 14.004], [-2.66, -6.18, 14.692], [-12.031, -11.198, 16.032], [-8.103, -9.3, 16.212], [-4.687, -4.45, 15.781], [-7.984, -6.302, 16.19], [-3.942, -8.185, 16.371], [-3.894, -1.723, 16.387], [-8.054, -2.938, 16.44], [-6.188, -1.256, 18.18], [-6.246, -11.058, 18.123], [-10.163, -9.579, 18.311], [-6.162, -4.735, 18.331], [-2.152, -3.128, 18.419], [-6.177, -7.925, 18.267], [-10.317, -6.124, 18.089], [-8.454, -1.404, 20.249], [-4.2, 0.118, 20.476], [-4.405, -9.536, 20.347], [-8.296, -4.731, 20.5], [-4.458, -2.982, 20.315], [-8.564, -7.731, 20.137], [-4.32, -6.373, 20.342], [-6.556, -2.888, 22.414], [-2.412, -1.448, 22.558], [-10.522, -11.135, 22.52], [-6.373, -6.319, 22.58], [-2.734, -4.597, 22.296], [-6.664, -9.355, 22.397], [-10.402, -7.881, 22.558], [-8.741, -3.349, 24.362], [-4.642, -1.396, 24.522], [-8.832, 0.498, 24.279], [-8.656, -6.284, 24.594], [-4.759, -4.476, 24.583], [-8.721, -9.65, 24.638], [-4.619, -7.86, 24.673]]}}, {"contact_face": "(100)", "contact_strains_percent": [0.6, -3.7], "area_angstrom2": 90.8, "formula": "Se52Sn46Zn50", "electron_barrier_eV": 0.75, "hole_barrier_eV": 1.54, "interface_energy_J_per_m2": 0.66, "k_mesh": [6, 2, 1], "largest_force_eV_per_angstrom": 0.067, "relaxation_settled": true, "thickest_mixed_layer_angstrom": 0.0, "contact_atoms": 46, "contact_atoms_over_3.6_angstrom_from_the_semiconductors": 30, "structure_from_the_learned_potential": {"lattice_angstrom": [[0.0, 5.667, 0.0], [-16.029, 0.0, 0.0], [-6.173, 0.042, 40.613]], "species": ["Sn", "Sn", "Sn", "Sn", "Sn", "Sn", "Sn", "Sn", "Zn", "Zn", "Se", "Zn", "Se", "Se", "Se", "Se", "Se", "Se", "Zn", "Zn", "Se", "Zn", "Zn", "Zn", "Zn", "Zn", "Zn", "Se", "Se", "Se", "Se", "Se", "Se", "Se", "Se", "Zn", "Zn", "Zn", "Zn", "Se", "Se", "Se", "Se", "Zn", "Zn", "Zn", "Zn", "Se", "Se", "Se", "Se", "Zn", "Zn", "Zn", "Zn", "Se", "Se", "Se", "Se", "Zn", "Zn", "Zn", "Zn", "Se", "Se", "Se", "Se", "Zn", "Zn", "Zn", "Zn", "Se", "Se", "Se", "Se", "Zn", "Zn", "Zn", "Zn", "Se", "Se", "Se", "Se", "Zn", "Zn", "Zn", "Zn", "Se", "Se", "Se", "Se", "Zn", "Zn", "Zn", "Zn", "Zn", "Zn", "Se", "Zn", "Zn", "Se", "Se", "Se", "Se", "Se", "Zn", "Se", "Se", "Zn", "Zn", "Sn", "Sn", "Sn", "Sn", "Sn", "Sn", "Sn", "Sn", "Sn", "Sn", "Sn", "Sn", "Sn", "Sn", "Sn", "Sn", "Sn", "Sn", "Sn", "Sn", "Sn", "Sn", "Sn", "Sn", "Sn", "Sn", "Sn", "Sn", "Sn", "Sn", "Sn", "Sn", "Sn", "Sn", "Sn", "Sn", "Sn", "Sn"], "cartesian_positions_angstrom": [[-3.791, 5.401, -14.749], [-12.663, 5.628, -14.584], [-1.642, 1.613, -14.396], [-8.313, 5.321, -14.494], [-15.544, 5.37, -14.406], [-6.097, 1.426, -14.504], [-10.359, 1.611, -14.274], [-13.959, 2.465, -12.422], [-5.994, 2.788, -12.195], [-1.981, 2.861, -12.073], [-8.041, 4.186, -12.018], [-10.105, 2.89, -11.983], [-3.988, 4.246, -12.142], [-15.966, 4.237, -11.911], [-12.076, 4.337, -11.954], [-2.01, 1.412, -10.075], [-5.996, 1.42, -10.115], [-10.03, 1.404, -10.027], [-8.001, 5.678, -10.045], [-4.013, 5.637, -10.094], [-14.02, 1.42, -9.904], [-16.027, 5.698, -9.926], [-12.028, 5.664, -9.912], [-6.003, 2.804, -8.047], [-2.043, 2.805, -8.027], [-9.979, 2.814, -8.009], [-14.03, 2.896, -7.938], [-7.998, 4.253, -8.043], [-4.015, 4.256, -8.057], [-0.034, 4.235, -7.993], [-11.996, 4.225, -7.973], [-14.025, 1.417, -6.011], [-10.018, 1.417, -6.011], [-6.011, 1.417, -6.011], [-2.004, 1.417, -6.011], [-12.022, 0.0, -6.011], [-8.014, 0.0, -6.011], [-4.007, 0.0, -6.011], [0.0, 0.0, -6.011], [-12.022, 4.25, -4.007], [-8.014, 4.25, -4.007], [-4.007, 4.25, -4.007], [0.0, 4.25, -4.007], [-10.018, 2.834, -4.007], [-6.011, 2.834, -4.007], [-2.004, 2.834, -4.007], [-14.025, 2.834, -4.007], [-10.018, 1.417, -2.004], [-6.011, 1.417, -2.004], [-2.004, 1.417, -2.004], [-14.025, 1.417, -2.004], [-8.014, 0.0, -2.004], [-4.007, 0.0, -2.004], [0.0, 0.0, -2.004], [-12.022, 0.0, -2.004], [-8.014, 4.25, 0.0], [-4.007, 4.25, 0.0], [0.0, 4.25, 0.0], [-12.022, 4.25, 0.0], [-6.011, 2.834, 0.0], [-2.004, 2.834, 0.0], [-14.025, 2.834, 0.0], [-10.018, 2.834, 0.0], [-6.011, 1.417, 2.004], [-2.004, 1.417, 2.004], [-14.025, 1.417, 2.004], [-10.018, 1.417, 2.004], [-4.007, 0.0, 2.004], [0.0, 0.0, 2.004], [-12.022, 0.0, 2.004], [-8.014, 0.0, 2.004], [-4.007, 4.25, 4.007], [0.0, 4.25, 4.007], [-12.022, 4.25, 4.007], [-8.014, 4.25, 4.007], [-2.004, 2.834, 4.007], [-14.025, 2.834, 4.007], [-10.018, 2.834, 4.007], [-6.011, 2.834, 4.007], [-2.004, 1.417, 6.011], [-14.025, 1.417, 6.011], [-10.018, 1.417, 6.011], [-6.011, 1.417, 6.011], [0.0, 0.0, 6.011], [-12.022, 0.0, 6.011], [-8.014, 0.0, 6.011], [-4.007, 0.0, 6.011], [-7.976, 4.233, 7.994], [-12.044, 4.224, 7.976], [-0.018, 4.253, 8.04], [-4.0, 4.255, 8.053], [-10.004, 2.895, 7.94], [-5.968, 2.8, 8.028], [-14.064, 2.82, 8.004], [-2.014, 2.804, 8.048], [-7.992, 5.672, 9.945], [-12.009, 5.69, 9.896], [-10.0, 1.408, 9.904], [-16.054, 5.685, 10.034], [-3.998, 5.633, 10.091], [-6.0, 1.411, 10.077], [-2.022, 1.427, 10.121], [-14.02, 1.408, 10.024], [-8.054, 4.231, 11.947], [-11.958, 4.3, 11.907], [-6.006, 2.848, 12.089], [-16.028, 4.199, 12.006], [-4.022, 4.259, 12.14], [-13.973, 2.904, 11.969], [-2.042, 2.795, 12.204], [-10.045, 2.444, 12.415], [-6.3, 1.558, 14.397], [-1.986, 1.504, 14.58], [-11.455, 5.576, 14.408], [-4.175, 5.278, 14.838], [-13.722, 1.635, 14.249], [-8.545, 5.442, 14.429], [-15.796, 5.377, 14.466], [-2.436, 4.477, 17.565], [-5.621, 4.458, 17.489], [-8.745, 4.31, 17.157], [-12.115, 4.325, 17.026], [-15.338, 4.389, 17.201], [-16.704, 1.675, 17.296], [-3.786, 1.701, 17.621], [-6.926, 1.702, 17.214], [-10.165, 1.632, 16.99], [-13.51, 1.643, 17.109], [-4.056, 1.592, 20.609], [-7.259, 1.622, 20.327], [-10.48, 1.626, 19.905], [-13.647, 1.67, 20.179], [-0.848, 1.655, 20.4], [-2.163, 4.502, 20.545], [-5.347, 4.453, 20.468], [-8.568, 4.475, 20.178], [-11.731, 4.48, 19.954], [-14.972, 4.518, 20.275], [-5.766, 4.327, 23.44], [-8.962, 4.377, 23.264], [-12.065, 4.546, 22.85], [-15.154, 4.461, 23.352], [-2.351, 4.244, 23.496], [-3.868, 1.644, 23.534], [-7.039, 1.615, 23.418], [-10.165, 1.631, 22.836], [-13.213, 1.774, 23.333], [-16.388, 1.712, 23.454]]}, "structure_relaxed_in_r2scan": {"lattice_angstrom": [[0.0, 5.667, 0.0], [-16.029, 0.0, 0.0], [-6.283, 0.008, 40.478]], "species": ["Sn", "Sn", "Sn", "Sn", "Sn", "Sn", "Sn", "Sn", "Zn", "Zn", "Se", "Zn", "Se", "Se", "Se", "Se", "Se", "Se", "Zn", "Zn", "Se", "Zn", "Zn", "Zn", "Zn", "Zn", "Zn", "Se", "Se", "Se", "Se", "Se", "Se", "Se", "Se", "Zn", "Zn", "Zn", "Zn", "Se", "Se", "Se", "Se", "Zn", "Zn", "Zn", "Zn", "Se", "Se", "Se", "Se", "Zn", "Zn", "Zn", "Zn", "Se", "Se", "Se", "Se", "Zn", "Zn", "Zn", "Zn", "Se", "Se", "Se", "Se", "Zn", "Zn", "Zn", "Zn", "Se", "Se", "Se", "Se", "Zn", "Zn", "Zn", "Zn", "Se", "Se", "Se", "Se", "Zn", "Zn", "Zn", "Zn", "Se", "Se", "Se", "Se", "Zn", "Zn", "Zn", "Zn", "Zn", "Zn", "Se", "Zn", "Zn", "Se", "Se", "Se", "Se", "Se", "Zn", "Se", "Se", "Zn", "Zn", "Sn", "Sn", "Sn", "Sn", "Sn", "Sn", "Sn", "Sn", "Sn", "Sn", "Sn", "Sn", "Sn", "Sn", "Sn", "Sn", "Sn", "Sn", "Sn", "Sn", "Sn", "Sn", "Sn", "Sn", "Sn", "Sn", "Sn", "Sn", "Sn", "Sn", "Sn", "Sn", "Sn", "Sn", "Sn", "Sn", "Sn", "Sn"], "cartesian_positions_angstrom": [[-3.933, 5.096, -14.856], [-12.721, 5.783, -14.84], [-1.917, 1.504, -14.474], [-8.343, 5.261, -14.4], [-15.576, 5.53, -14.32], [-6.111, 1.386, -14.536], [-10.341, 1.604, -14.224], [-13.886, 2.534, -12.41], [-5.976, 2.742, -12.219], [-2.015, 2.807, -12.166], [-8.019, 4.15, -11.95], [-10.128, 2.904, -11.946], [-4.008, 4.241, -12.133], [-15.989, 4.209, -11.942], [-12.033, 4.419, -11.979], [-2.011, 1.42, -10.09], [-5.991, 1.42, -10.097], [-10.025, 1.407, -9.993], [-7.996, 5.693, -10.027], [-4.01, 5.642, -10.096], [-14.022, 1.418, -9.921], [-16.038, 5.696, -9.966], [-12.025, 5.653, -9.91], [-5.996, 2.812, -8.055], [-2.037, 2.803, -8.049], [-9.976, 2.827, -8.01], [-14.039, 2.89, -7.963], [-7.991, 4.256, -8.023], [-4.008, 4.257, -8.049], [-0.033, 4.246, -8.002], [-12.002, 4.222, -7.958], [-14.025, 1.417, -6.011], [-10.018, 1.417, -6.011], [-6.011, 1.417, -6.011], [-2.004, 1.417, -6.011], [-12.022, 0.0, -6.011], [-8.014, 0.0, -6.011], [-4.007, 0.0, -6.011], [0.0, 0.0, -6.011], [-12.022, 4.25, -4.007], [-8.014, 4.25, -4.007], [-4.007, 4.25, -4.007], [0.0, 4.25, -4.007], [-10.018, 2.834, -4.007], [-6.011, 2.834, -4.007], [-2.004, 2.834, -4.007], [-14.025, 2.834, -4.007], [-10.018, 1.417, -2.004], [-6.011, 1.417, -2.004], [-2.004, 1.417, -2.004], [-14.025, 1.417, -2.004], [-8.014, 0.0, -2.004], [-4.007, 0.0, -2.004], [0.0, 0.0, -2.004], [-12.022, 0.0, -2.004], [-8.014, 4.25, 0.0], [-4.007, 4.25, 0.0], [0.0, 4.25, 0.0], [-12.022, 4.25, 0.0], [-6.011, 2.834, 0.0], [-2.004, 2.834, 0.0], [-14.025, 2.834, 0.0], [-10.018, 2.834, 0.0], [-6.011, 1.417, 2.004], [-2.004, 1.417, 2.004], [-14.025, 1.417, 2.004], [-10.018, 1.417, 2.004], [-4.007, 0.0, 2.004], [0.0, 0.0, 2.004], [-12.022, 0.0, 2.004], [-8.014, 0.0, 2.004], [-4.007, 4.25, 4.007], [0.0, 4.25, 4.007], [-12.022, 4.25, 4.007], [-8.014, 4.25, 4.007], [-2.004, 2.834, 4.007], [-14.025, 2.834, 4.007], [-10.018, 2.834, 4.007], [-6.011, 2.834, 4.007], [-2.004, 1.417, 6.011], [-14.025, 1.417, 6.011], [-10.018, 1.417, 6.011], [-6.011, 1.417, 6.011], [0.0, 0.0, 6.011], [-12.022, 0.0, 6.011], [-8.014, 0.0, 6.011], [-4.007, 0.0, 6.011], [-7.98, 4.244, 8.001], [-12.04, 4.226, 7.965], [-0.016, 4.259, 8.026], [-4.003, 4.252, 8.036], [-10.003, 2.89, 7.963], [-5.977, 2.802, 8.047], [-14.064, 2.826, 8.014], [-2.01, 2.813, 8.055], [-7.996, 5.678, 9.975], [-12.015, 5.67, 9.912], [-10.007, 1.415, 9.92], [-16.044, 5.69, 10.035], [-3.999, 5.646, 10.072], [-6.001, 1.414, 10.08], [-2.016, 1.42, 10.092], [-14.017, 1.418, 10.01], [-8.028, 4.205, 11.965], [-11.991, 4.413, 11.975], [-5.978, 2.787, 12.165], [-16.034, 4.171, 11.977], [-4.005, 4.237, 12.088], [-13.926, 2.931, 11.956], [-2.044, 2.74, 12.216], [-10.127, 2.53, 12.407], [-6.0, 1.443, 14.462], [-2.029, 1.418, 14.573], [-11.35, 5.74, 14.748], [-4.057, 4.928, 14.86], [-13.706, 1.634, 14.231], [-8.451, 5.567, 14.343], [-15.756, 5.348, 14.416], [-2.3, 4.539, 17.582], [-5.586, 4.421, 17.528], [-8.49, 4.265, 16.996], [-12.159, 4.12, 17.047], [-15.276, 4.404, 17.194], [-16.881, 1.745, 17.281], [-3.922, 1.708, 17.594], [-6.999, 1.61, 17.203], [-10.211, 1.815, 16.979], [-13.88, 1.628, 17.098], [-3.908, 1.569, 20.584], [-7.082, 1.615, 20.209], [-10.375, 1.578, 19.861], [-13.466, 1.661, 20.084], [-0.801, 1.653, 20.383], [-2.385, 4.504, 20.522], [-5.446, 4.474, 20.524], [-8.792, 4.508, 19.971], [-11.895, 4.514, 19.956], [-15.143, 4.575, 20.228], [-5.868, 4.239, 23.503], [-8.74, 4.341, 23.002], [-11.972, 4.513, 22.904], [-15.03, 4.385, 23.265], [-2.07, 4.124, 23.419], [-4.074, 1.87, 23.447], [-7.286, 1.52, 23.237], [-10.344, 1.68, 22.805], [-13.414, 1.718, 23.204], [-16.408, 1.587, 23.374]]}}, {"contact_face": "(100)", "contact_strains_percent": [2.7, -1.7], "area_angstrom2": 113.5, "formula": "Se73Sn58Zn67", "electron_barrier_eV": 0.8, "hole_barrier_eV": 1.49, "interface_energy_J_per_m2": 0.58, "rough_electron_barriers_at_the_semiconductors_upper_and_lower_faces_from_the_field_in_its_middle_eV": [0.97, 0.64], "k_mesh": [4, 2, 1], "largest_force_eV_per_angstrom": 0.052, "relaxation_settled": true, "thickest_mixed_layer_angstrom": 1.6, "contact_atoms": 58, "contact_atoms_over_3.6_angstrom_from_the_semiconductors": 41, "structure_from_the_learned_potential": {"lattice_angstrom": [[-8.015, 5.667, 0.0], [-4.007, -11.334, 0.0], [-4.194, 0.761, 43.929]], "species": ["Sn", "Sn", "Sn", "Sn", "Sn", "Sn", "Sn", "Sn", "Sn", "Sn", "Sn", "Sn", "Sn", "Sn", "Sn", "Sn", "Sn", "Sn", "Sn", "Sn", "Se", "Se", "Sn", "Sn", "Zn", "Se", "Se", "Zn", "Zn", "Se", "Se", "Se", "Se", "Se", "Se", "Zn", "Se", "Zn", "Zn", "Se", "Zn", "Zn", "Zn", "Zn", "Zn", "Zn", "Zn", "Se", "Se", "Se", "Se", "Se", "Se", "Se", "Se", "Se", "Se", "Zn", "Zn", "Zn", "Zn", "Zn", "Se", "Se", "Se", "Se", "Se", "Zn", "Zn", "Zn", "Zn", "Zn", "Se", "Se", "Se", "Se", "Se", "Zn", "Zn", "Zn", "Zn", "Zn", "Se", "Se", "Se", "Se", "Se", "Zn", "Zn", "Zn", "Zn", "Zn", "Se", "Se", "Se", "Se", "Se", "Zn", "Zn", "Zn", "Zn", "Zn", "Se", "Se", "Se", "Se", "Se", "Zn", "Zn", "Zn", "Zn", "Zn", "Se", "Se", "Se", "Se", "Se", "Zn", "Zn", "Zn", "Zn", "Zn", "Se", "Se", "Se", "Se", "Se", "Zn", "Zn", "Zn", "Zn", "Zn", "Zn", "Zn", "Zn", "Zn", "Se", "Zn", "Se", "Se", "Se", "Se", "Se", "Zn", "Se", "Se", "Se", "Zn", "Zn", "Se", "Zn", "Zn", "Zn", "Zn", "Zn", "Se", "Zn", "Se", "Se", "Se", "Se", "Sn", "Sn", "Se", "Sn", "Sn", "Sn", "Sn", "Sn", "Sn", "Sn", "Sn", "Sn", "Sn", "Sn", "Sn", "Sn", "Sn", "Sn", "Sn", "Sn", "Sn", "Sn", "Sn", "Sn", "Sn", "Sn", "Sn", "Sn", "Sn", "Sn", "Sn", "Sn", "Sn", "Sn", "Sn", "Sn", "Sn"], "cartesian_positions_angstrom": [[-7.978, -5.967, -18.224], [-4.994, -7.82, -17.701], [-2.584, -9.659, -17.736], [-3.214, 1.446, -17.864], [-7.022, -3.081, -17.758], [-4.521, -1.314, -17.736], [-6.631, 3.325, -17.806], [-7.079, 0.384, -17.885], [-4.593, -4.844, -17.929], [-0.79, -0.408, -17.258], [-9.862, -0.902, -17.999], [-2.084, -3.209, -17.332], [-4.494, 3.212, -15.877], [-8.847, -3.206, -15.462], [-3.628, -11.077, -14.418], [-4.399, -6.28, -15.074], [-8.152, -0.246, -15.106], [-7.305, -5.712, -14.636], [-2.373, -4.171, -14.546], [-3.832, -0.285, -14.51], [-5.929, -9.733, -14.046], [-5.877, 1.485, -14.102], [-6.029, -3.155, -12.502], [-10.108, -3.12, -12.44], [-2.039, -2.914, -12.191], [-8.023, 4.214, -12.141], [-7.977, -6.973, -12.097], [-5.952, 2.855, -12.061], [-6.021, -8.48, -11.939], [-4.068, -6.999, -12.093], [-8.035, -1.363, -12.072], [-4.007, -1.39, -11.946], [-1.991, -4.24, -10.091], [-1.994, 1.394, -10.001], [-6.022, 1.447, -10.044], [-8.034, 5.588, -10.073], [-5.997, -4.251, -9.995], [-8.003, -5.684, -10.01], [-3.964, -5.681, -10.016], [-10.035, -4.287, -9.966], [-8.013, -0.002, -10.019], [-4.032, 0.048, -9.939], [-1.995, -2.863, -8.032], [-6.002, -8.512, -8.0], [-6.019, 2.83, -8.007], [-6.011, -2.804, -7.977], [-10.022, -2.811, -7.978], [-8.023, 4.24, -8.031], [-8.011, -7.097, -8.022], [-8.017, -1.411, -8.026], [-4.01, -7.081, -8.022], [-3.997, -1.429, -8.009], [-6.011, -4.25, -6.011], [-6.011, 1.417, -6.011], [-2.004, -4.25, -6.011], [-6.011, -9.918, -6.011], [-10.018, -4.25, -6.011], [-4.007, 0.0, -6.011], [-8.014, -5.667, -6.011], [0.0, 0.0, -6.011], [-4.007, -5.667, -6.011], [-8.014, 0.0, -6.011], [-4.007, -1.417, -4.007], [-8.014, -7.084, -4.007], [-8.014, 4.25, -4.007], [-4.007, -7.084, -4.007], [-8.014, -1.417, -4.007], [-6.011, -8.501, -4.007], [-6.011, -2.834, -4.007], [-10.018, -2.834, -4.007], [-2.004, -2.834, -4.007], [-6.011, 2.834, -4.007], [-6.011, -9.918, -2.004], [-6.011, -4.25, -2.004], [-10.018, -4.25, -2.004], [-2.004, -4.25, -2.004], [-6.011, 1.417, -2.004], [-4.007, -5.667, -2.004], [-4.007, 0.0, -2.004], [-8.014, 0.0, -2.004], [-4.007, -11.334, -2.004], [-8.014, -5.667, -2.004], [-4.007, -7.084, 0.0], [-4.007, -1.417, 0.0], [-8.014, -1.417, 0.0], [-8.014, 4.25, 0.0], [-8.014, -7.084, 0.0], [-2.004, -2.834, 0.0], [-6.011, -8.501, 0.0], [-6.011, 2.834, 0.0], [-10.018, -2.834, 0.0], [-6.011, -2.834, 0.0], [-2.004, -4.25, 2.004], [-6.011, -9.918, 2.004], [-6.011, 1.417, 2.004], [-10.018, -4.25, 2.004], [-6.011, -4.25, 2.004], [-4.007, -11.334, 2.004], [-4.007, -5.667, 2.004], [-8.014, -5.667, 2.004], [-8.014, 0.0, 2.004], [-4.007, 0.0, 2.004], [-8.014, 4.25, 4.007], [-4.007, -7.084, 4.007], [-8.014, -7.084, 4.007], [-8.014, -1.417, 4.007], [-4.007, -1.417, 4.007], [-10.018, -2.834, 4.007], [-2.004, -2.834, 4.007], [-6.011, -2.834, 4.007], [-6.011, 2.834, 4.007], [-6.011, -8.501, 4.007], [-10.018, -4.25, 6.011], [-2.004, -4.25, 6.011], [-6.011, -4.25, 6.011], [-6.011, 1.417, 6.011], [-6.011, -9.918, 6.011], [-8.014, 0.0, 6.011], [-4.007, -11.334, 6.011], [-4.007, 0.0, 6.011], [-8.014, -5.667, 6.011], [-4.007, -5.667, 6.011], [-4.004, -7.086, 7.999], [-8.006, 4.244, 8.009], [-4.011, -1.429, 8.013], [-8.017, -7.083, 8.014], [-8.019, -1.414, 8.039], [-6.01, -8.487, 7.984], [-1.996, -2.834, 8.01], [-6.019, -2.84, 8.021], [-10.014, -2.84, 8.024], [-6.009, 2.823, 8.018], [-3.99, -5.646, 9.975], [-4.018, 0.015, 9.989], [-7.994, 5.643, 10.016], [-8.009, -5.654, 10.005], [-1.994, 1.384, 9.945], [-8.035, -0.028, 10.071], [-1.999, -4.238, 10.026], [-10.013, -4.25, 10.052], [-6.005, -4.23, 10.054], [-6.03, 1.399, 10.028], [-3.963, -7.135, 11.926], [-6.015, -8.472, 11.858], [-8.033, 4.207, 12.012], [-8.028, -7.108, 11.976], [-3.997, -1.358, 12.033], [-6.005, -2.767, 12.049], [-6.016, 2.799, 12.037], [-8.03, -1.391, 12.141], [-2.045, -2.89, 12.08], [-9.97, -2.902, 12.118], [-4.02, -5.651, 13.86], [-8.0, 5.66, 13.96], [-7.925, -5.706, 13.959], [-5.926, -9.781, 13.912], [-8.109, 0.162, 14.076], [-5.984, -4.206, 14.041], [-2.12, -4.172, 14.142], [-9.964, -4.315, 14.169], [-6.086, 1.565, 14.158], [-4.03, -0.142, 14.555], [-4.851, -7.772, 15.592], [-7.342, -6.905, 16.08], [-8.613, 4.52, 16.306], [-8.31, -0.663, 16.771], [-7.021, 2.171, 17.229], [-6.288, -4.525, 16.919], [-9.154, -3.57, 17.002], [-5.361, -1.259, 17.666], [-3.214, -5.371, 17.383], [-5.127, -9.858, 17.653], [-2.713, -2.547, 17.737], [-4.142, 1.538, 17.784], [-10.187, -6.159, 18.149], [-8.491, -0.514, 19.83], [-6.496, -5.3, 20.01], [-8.381, -7.836, 20.087], [-9.081, -3.479, 20.127], [-11.853, -5.402, 20.432], [-6.112, -2.347, 20.348], [-5.234, -8.478, 20.366], [-7.41, 2.23, 20.286], [-3.488, -6.051, 20.232], [-2.042, -1.599, 20.387], [-4.666, 0.283, 20.516], [-5.989, -9.55, 23.33], [-3.086, -4.646, 22.927], [-10.964, -5.962, 23.156], [-8.283, -0.636, 23.254], [-8.545, -7.728, 23.119], [-5.651, -2.625, 23.302], [-5.497, 0.73, 23.564], [-6.322, -5.635, 23.002], [-2.898, -1.142, 23.204], [-3.624, -7.642, 23.245], [-8.31, 2.61, 23.13], [-9.005, -3.652, 23.054]]}, "structure_relaxed_in_r2scan": {"lattice_angstrom": [[-8.015, 5.667, 0.0], [-4.007, -11.334, 0.0], [-4.25, 0.672, 43.878]], "species": ["Sn", "Sn", "Sn", "Sn", "Sn", "Sn", "Sn", "Sn", "Sn", "Sn", "Sn", "Sn", "Sn", "Sn", "Sn", "Sn", "Sn", "Sn", "Sn", "Sn", "Se", "Se", "Sn", "Sn", "Zn", "Se", "Se", "Zn", "Zn", "Se", "Se", "Se", "Se", "Se", "Se", "Zn", "Se", "Zn", "Zn", "Se", "Zn", "Zn", "Zn", "Zn", "Zn", "Zn", "Zn", "Se", "Se", "Se", "Se", "Se", "Se", "Se", "Se", "Se", "Se", "Zn", "Zn", "Zn", "Zn", "Zn", "Se", "Se", "Se", "Se", "Se", "Zn", "Zn", "Zn", "Zn", "Zn", "Se", "Se", "Se", "Se", "Se", "Zn", "Zn", "Zn", "Zn", "Zn", "Se", "Se", "Se", "Se", "Se", "Zn", "Zn", "Zn", "Zn", "Zn", "Se", "Se", "Se", "Se", "Se", "Zn", "Zn", "Zn", "Zn", "Zn", "Se", "Se", "Se", "Se", "Se", "Zn", "Zn", "Zn", "Zn", "Zn", "Se", "Se", "Se", "Se", "Se", "Zn", "Zn", "Zn", "Zn", "Zn", "Se", "Se", "Se", "Se", "Se", "Zn", "Zn", "Zn", "Zn", "Zn", "Zn", "Zn", "Zn", "Zn", "Se", "Zn", "Se", "Se", "Se", "Se", "Se", "Zn", "Se", "Se", "Se", "Zn", "Zn", "Se", "Zn", "Zn", "Zn", "Zn", "Zn", "Se", "Zn", "Se", "Se", "Se", "Se", "Sn", "Sn", "Se", "Sn", "Sn", "Sn", "Sn", "Sn", "Sn", "Sn", "Sn", "Sn", "Sn", "Sn", "Sn", "Sn", "Sn", "Sn", "Sn", "Sn", "Sn", "Sn", "Sn", "Sn", "Sn", "Sn", "Sn", "Sn", "Sn", "Sn", "Sn", "Sn", "Sn", "Sn", "Sn", "Sn", "Sn"], "cartesian_positions_angstrom": [[-7.991, -5.884, -18.236], [-5.001, -7.722, -17.564], [-2.665, -9.568, -17.63], [-3.109, 1.414, -17.837], [-6.411, -3.543, -17.103], [-4.635, -1.209, -17.797], [-6.495, 3.455, -17.825], [-7.093, 0.58, -17.9], [-4.063, -5.045, -18.225], [-0.707, -0.42, -17.168], [-9.508, -1.207, -18.344], [-2.125, -3.058, -17.356], [-4.417, 3.193, -15.878], [-8.836, -3.02, -15.514], [-3.653, -11.142, -14.344], [-4.624, -6.019, -15.019], [-8.194, -0.065, -15.236], [-7.554, -5.655, -14.52], [-2.47, -4.081, -14.592], [-3.854, -0.328, -14.497], [-5.957, -9.773, -14.039], [-5.918, 1.45, -14.113], [-6.078, -3.111, -12.48], [-10.122, -3.095, -12.536], [-2.078, -2.944, -12.214], [-8.057, 4.17, -12.109], [-8.023, -7.044, -12.038], [-5.996, 2.798, -12.058], [-6.046, -8.51, -11.951], [-4.115, -6.989, -12.148], [-8.064, -1.317, -12.084], [-4.026, -1.39, -11.917], [-2.014, -4.247, -10.086], [-1.998, 1.386, -9.989], [-6.045, 1.434, -10.013], [-8.031, 5.581, -10.076], [-6.026, -4.26, -9.994], [-8.036, -5.693, -10.004], [-3.988, -5.683, -10.055], [-10.053, -4.283, -9.997], [-8.036, -0.019, -10.016], [-4.047, 0.054, -9.935], [-2.007, -2.866, -8.047], [-6.004, -8.509, -8.01], [-6.028, 2.837, -8.007], [-6.022, -2.809, -7.994], [-10.039, -2.832, -8.008], [-8.032, 4.24, -8.022], [-8.016, -7.098, -8.006], [-8.033, -1.42, -8.012], [-4.015, -7.075, -8.033], [-4.007, -1.43, -7.996], [-6.011, -4.25, -6.011], [-6.011, 1.417, -6.011], [-2.004, -4.25, -6.011], [-6.011, -9.918, -6.011], [-10.018, -4.25, -6.011], [-4.007, 0.0, -6.011], [-8.014, -5.667, -6.011], [0.0, 0.0, -6.011], [-4.007, -5.667, -6.011], [-8.014, 0.0, -6.011], [-4.007, -1.417, -4.007], [-8.014, -7.084, -4.007], [-8.014, 4.25, -4.007], [-4.007, -7.084, -4.007], [-8.014, -1.417, -4.007], [-6.011, -8.501, -4.007], [-6.011, -2.834, -4.007], [-10.018, -2.834, -4.007], [-2.004, -2.834, -4.007], [-6.011, 2.834, -4.007], [-6.011, -9.918, -2.004], [-6.011, -4.25, -2.004], [-10.018, -4.25, -2.004], [-2.004, -4.25, -2.004], [-6.011, 1.417, -2.004], [-4.007, -5.667, -2.004], [-4.007, 0.0, -2.004], [-8.014, 0.0, -2.004], [-4.007, -11.334, -2.004], [-8.014, -5.667, -2.004], [-4.007, -7.084, 0.0], [-4.007, -1.417, 0.0], [-8.014, -1.417, 0.0], [-8.014, 4.25, 0.0], [-8.014, -7.084, 0.0], [-2.004, -2.834, 0.0], [-6.011, -8.501, 0.0], [-6.011, 2.834, 0.0], [-10.018, -2.834, 0.0], [-6.011, -2.834, 0.0], [-2.004, -4.25, 2.004], [-6.011, -9.918, 2.004], [-6.011, 1.417, 2.004], [-10.018, -4.25, 2.004], [-6.011, -4.25, 2.004], [-4.007, -11.334, 2.004], [-4.007, -5.667, 2.004], [-8.014, -5.667, 2.004], [-8.014, 0.0, 2.004], [-4.007, 0.0, 2.004], [-8.014, 4.25, 4.007], [-4.007, -7.084, 4.007], [-8.014, -7.084, 4.007], [-8.014, -1.417, 4.007], [-4.007, -1.417, 4.007], [-10.018, -2.834, 4.007], [-2.004, -2.834, 4.007], [-6.011, -2.834, 4.007], [-6.011, 2.834, 4.007], [-6.011, -8.501, 4.007], [-10.018, -4.25, 6.011], [-2.004, -4.25, 6.011], [-6.011, -4.25, 6.011], [-6.011, 1.417, 6.011], [-6.011, -9.918, 6.011], [-8.014, 0.0, 6.011], [-4.007, -11.334, 6.011], [-4.007, 0.0, 6.011], [-8.014, -5.667, 6.011], [-4.007, -5.667, 6.011], [-4.0, -7.083, 7.993], [-8.001, 4.251, 8.009], [-4.006, -1.43, 8.002], [-8.012, -7.081, 8.008], [-8.016, -1.416, 8.034], [-6.005, -8.483, 7.988], [-1.988, -2.83, 8.016], [-6.016, -2.838, 8.027], [-10.012, -2.842, 8.034], [-6.009, 2.828, 8.02], [-3.982, -5.641, 9.975], [-4.011, 0.02, 9.979], [-7.987, 5.641, 10.036], [-8.004, -5.65, 10.005], [-1.984, 1.384, 9.935], [-8.028, -0.031, 10.075], [-1.988, -4.239, 10.016], [-10.006, -4.249, 10.052], [-5.998, -4.229, 10.051], [-6.024, 1.398, 10.011], [-3.948, -7.136, 11.906], [-5.997, -8.476, 11.857], [-8.015, 4.205, 12.021], [-8.01, -7.111, 11.96], [-3.975, -1.369, 12.002], [-5.991, -2.761, 12.046], [-5.998, 2.786, 12.031], [-8.015, -1.388, 12.141], [-2.02, -2.904, 12.085], [-9.956, -2.897, 12.126], [-4.001, -5.691, 13.867], [-7.989, 5.624, 14.008], [-7.9, -5.717, 13.947], [-5.907, -9.791, 13.901], [-8.082, 0.192, 14.07], [-5.952, -4.212, 14.033], [-2.115, -4.182, 14.134], [-9.942, -4.325, 14.157], [-6.047, 1.564, 14.131], [-4.02, -0.164, 14.505], [-4.863, -7.797, 15.606], [-7.353, -6.914, 16.068], [-8.602, 4.568, 16.394], [-8.4, -0.552, 16.802], [-7.084, 2.201, 17.39], [-6.304, -4.53, 16.885], [-9.121, -3.512, 16.905], [-5.44, -1.283, 17.698], [-3.235, -5.352, 17.455], [-5.213, -9.824, 17.708], [-2.765, -2.504, 17.749], [-4.226, 1.512, 17.74], [-10.195, -6.032, 18.19], [-8.499, -0.439, 19.902], [-6.465, -5.258, 19.915], [-8.394, -7.77, 19.934], [-9.011, -3.416, 20.038], [-11.74, -5.305, 20.56], [-6.093, -2.305, 20.412], [-5.247, -8.503, 20.43], [-7.519, 2.326, 20.361], [-3.532, -6.088, 20.253], [-2.003, -1.454, 20.356], [-4.665, 0.353, 20.513], [-5.911, -9.441, 23.442], [-3.095, -4.847, 22.955], [-10.913, -6.179, 23.234], [-8.192, -0.786, 23.197], [-8.506, -7.848, 22.926], [-5.489, -2.622, 23.335], [-5.518, 0.716, 23.621], [-6.706, -5.403, 22.862], [-2.833, -0.996, 23.191], [-3.49, -7.673, 24.011], [-8.487, 2.504, 23.242], [-9.25, -3.666, 22.948]]}}, {"contact_face": "(110)", "contact_strains_percent": [1.6, -6.3], "area_angstrom2": 113.5, "formula": "Se65Sn70Zn59", "electron_barrier_eV": 0.77, "hole_barrier_eV": 1.52, "interface_energy_J_per_m2": 0.52, "k_mesh": [4, 2, 1], "largest_force_eV_per_angstrom": 0.098, "relaxation_settled": true, "thickest_mixed_layer_angstrom": 1.9, "contact_atoms": 70, "contact_atoms_over_3.6_angstrom_from_the_semiconductors": 53, "structure_from_the_learned_potential": {"lattice_angstrom": [[-8.015, 5.667, 0.0], [-4.007, -11.334, 0.0], [-0.748, -2.731, 43.599]], "species": ["Sn", "Sn", "Sn", "Sn", "Sn", "Sn", "Sn", "Sn", "Sn", "Sn", "Sn", "Sn", "Sn", "Sn", "Sn", "Se", "Se", "Se", "Se", "Se", "Zn", "Zn", "Zn", "Se", "Se", "Se", "Zn", "Se", "Zn", "Se", "Zn", "Zn", "Zn", "Zn", "Zn", "Zn", "Zn", "Zn", "Se", "Se", "Se", "Se", "Se", "Se", "Se", "Se", "Se", "Se", "Zn", "Zn", "Zn", "Zn", "Zn", "Se", "Se", "Se", "Se", "Se", "Zn", "Zn", "Zn", "Zn", "Zn", "Se", "Se", "Se", "Se", "Se", "Zn", "Zn", "Zn", "Zn", "Zn", "Se", "Se", "Se", "Se", "Se", "Zn", "Zn", "Zn", "Zn", "Zn", "Se", "Se", "Se", "Se", "Se", "Zn", "Zn", "Zn", "Zn", "Zn", "Se", "Se", "Se", "Se", "Se", "Zn", "Zn", "Zn", "Zn", "Zn", "Se", "Se", "Se", "Se", "Se", "Zn", "Zn", "Zn", "Zn", "Zn", "Se", "Se", "Se", "Se", "Se", "Zn", "Zn", "Zn", "Zn", "Zn", "Zn", "Zn", "Zn", "Zn", "Se", "Se", "Zn", "Se", "Se", "Se", "Se", "Zn", "Se", "Se", "Se", "Sn", "Sn", "Sn", "Sn", "Sn", "Se", "Sn", "Sn", "Sn", "Sn", "Sn", "Sn", "Sn", "Sn", "Sn", "Sn", "Sn", "Sn", "Sn", "Sn", "Sn", "Sn", "Sn", "Sn", "Sn", "Sn", "Sn", "Sn", "Sn", "Sn", "Sn", "Sn", "Sn", "Sn", "Sn", "Sn", "Sn", "Sn", "Sn", "Sn", "Sn", "Sn", "Sn", "Sn", "Sn", "Sn", "Sn", "Sn", "Sn", "Sn", "Sn", "Sn", "Sn", "Sn", "Sn", "Sn"], "cartesian_positions_angstrom": [[-6.296, 4.273, -16.422], [-2.329, -7.158, -16.332], [-6.654, -6.084, -16.206], [-3.032, 2.434, -15.981], [-6.551, -2.328, -16.429], [-2.705, -1.088, -16.258], [-3.016, -9.94, -15.877], [-7.069, 0.497, -16.141], [-3.37, -3.824, -15.793], [-5.515, 2.226, -14.522], [-5.814, -4.128, -14.312], [-1.331, 0.618, -14.329], [-1.312, -5.339, -14.293], [-6.06, -8.612, -12.294], [-9.979, -3.183, -12.521], [-8.035, -6.864, -12.089], [-4.015, -1.296, -12.185], [-8.042, 4.354, -12.122], [-7.988, -1.399, -12.089], [-3.967, -6.975, -12.17], [-5.946, -2.774, -11.971], [-6.005, 2.981, -12.009], [-2.049, -2.491, -11.624], [-2.02, 1.397, -9.952], [-6.024, 1.436, -10.092], [-5.984, -4.244, -10.008], [-4.06, -0.048, -10.093], [-2.009, -4.282, -10.031], [-8.004, -0.028, -10.057], [-10.018, -4.264, -9.984], [0.011, -0.044, -10.035], [-7.972, -5.67, -9.974], [-4.021, -5.707, -10.05], [-6.012, -8.466, -7.968], [-6.023, 2.799, -8.034], [-5.992, -2.831, -8.0], [-10.006, -2.81, -7.988], [-2.015, -2.847, -8.004], [-4.002, -1.402, -8.038], [-8.021, 4.235, -8.021], [-8.002, -1.409, -8.03], [-8.031, -7.095, -8.004], [-4.001, -7.08, -8.029], [-6.011, -4.25, -6.011], [-6.011, 1.417, -6.011], [-2.004, -4.25, -6.011], [-6.011, -9.918, -6.011], [-10.018, -4.25, -6.011], [-4.007, 0.0, -6.011], [-8.014, -5.667, -6.011], [0.0, 0.0, -6.011], [-4.007, -5.667, -6.011], [-8.014, 0.0, -6.011], [-4.007, -1.417, -4.007], [-8.014, -7.084, -4.007], [-8.014, 4.25, -4.007], [-4.007, -7.084, -4.007], [-8.014, -1.417, -4.007], [-6.011, -8.501, -4.007], [-6.011, -2.834, -4.007], [-10.018, -2.834, -4.007], [-2.004, -2.834, -4.007], [-6.011, 2.834, -4.007], [-6.011, -9.918, -2.004], [-6.011, -4.25, -2.004], [-10.018, -4.25, -2.004], [-2.004, -4.25, -2.004], [-6.011, 1.417, -2.004], [-4.007, -5.667, -2.004], [-4.007, 0.0, -2.004], [-8.014, 0.0, -2.004], [-4.007, -11.334, -2.004], [-8.014, -5.667, -2.004], [-4.007, -7.084, 0.0], [-4.007, -1.417, 0.0], [-8.014, -1.417, 0.0], [-8.014, 4.25, 0.0], [-8.014, -7.084, 0.0], [-2.004, -2.834, 0.0], [-6.011, -8.501, 0.0], [-6.011, 2.834, 0.0], [-10.018, -2.834, 0.0], [-6.011, -2.834, 0.0], [-2.004, -4.25, 2.004], [-6.011, -9.918, 2.004], [-6.011, 1.417, 2.004], [-10.018, -4.25, 2.004], [-6.011, -4.25, 2.004], [-4.007, -11.334, 2.004], [-4.007, -5.667, 2.004], [-8.014, -5.667, 2.004], [-8.014, 0.0, 2.004], [-4.007, 0.0, 2.004], [-8.014, 4.25, 4.007], [-4.007, -7.084, 4.007], [-8.014, -7.084, 4.007], [-8.014, -1.417, 4.007], [-4.007, -1.417, 4.007], [-10.018, -2.834, 4.007], [-2.004, -2.834, 4.007], [-6.011, -2.834, 4.007], [-6.011, 2.834, 4.007], [-6.011, -8.501, 4.007], [-10.018, -4.25, 6.011], [-2.004, -4.25, 6.011], [-6.011, -4.25, 6.011], [-6.011, 1.417, 6.011], [-6.011, -9.918, 6.011], [-8.014, 0.0, 6.011], [-4.007, -11.334, 6.011], [-4.007, 0.0, 6.011], [-8.014, -5.667, 6.011], [-4.007, -5.667, 6.011], [-7.986, -1.455, 7.961], [-4.017, -7.091, 7.994], [-8.032, -7.11, 8.01], [-8.02, 4.264, 8.06], [-4.013, -1.392, 8.052], [-10.018, -2.801, 7.965], [-2.014, -2.81, 8.005], [-6.031, 2.818, 8.03], [-5.977, -2.845, 8.003], [-6.019, -8.51, 8.008], [-7.991, -0.061, 9.92], [-8.039, -5.708, 9.993], [-3.981, -5.709, 9.992], [-8.014, 5.76, 9.998], [-1.964, -4.292, 10.0], [-9.992, -4.215, 9.974], [-4.028, -0.044, 10.131], [-6.025, -4.303, 9.999], [-6.038, 1.432, 10.094], [-2.045, 1.444, 10.04], [-8.103, -1.314, 12.025], [-6.043, -8.376, 11.958], [-7.936, 4.631, 12.213], [-4.061, -7.003, 12.04], [-8.065, -7.003, 12.089], [-3.739, -1.562, 12.273], [-6.167, -3.045, 12.46], [-10.093, -3.11, 12.502], [-1.55, -3.437, 12.608], [-6.279, 2.492, 12.713], [-6.113, -9.488, 14.219], [-7.441, -5.143, 14.02], [-3.744, -0.245, 14.781], [-2.499, -5.695, 14.64], [-11.877, -5.378, 14.688], [-7.077, -1.715, 15.446], [-5.171, -5.896, 15.629], [-9.772, -1.985, 16.689], [-5.756, 0.537, 16.717], [-1.635, -1.189, 16.577], [-6.024, 3.475, 16.626], [-9.304, -4.888, 16.329], [-1.697, -4.033, 16.895], [-5.852, -3.616, 17.21], [-5.613, -8.444, 16.861], [-3.625, -3.108, 18.944], [-3.629, -6.24, 18.861], [-7.757, 1.248, 19.018], [-3.538, -9.531, 18.714], [-7.742, -1.766, 18.918], [-3.649, -0.036, 18.751], [-7.698, 4.487, 18.871], [-7.713, -5.097, 19.008], [-7.869, -8.11, 18.674], [-5.415, 1.648, 20.881], [-5.54, -1.51, 20.967], [-5.679, -10.902, 20.975], [-5.511, -4.652, 21.019], [-1.458, -2.722, 20.968], [-9.706, -6.613, 21.108], [-5.518, -7.858, 20.702], [-9.707, -0.26, 21.099], [-9.497, -3.415, 20.869], [-3.526, -4.712, 23.273], [-3.551, -8.006, 23.141], [-7.435, -0.326, 23.023], [-11.562, -5.396, 23.106], [-7.561, -3.535, 23.18], [-3.438, -1.657, 23.123], [-7.49, 2.732, 23.218], [-7.346, -6.708, 22.921], [-3.484, 1.571, 23.243], [-5.286, -0.072, 25.089], [-5.519, -3.077, 25.372], [-1.318, -1.198, 25.151], [-5.351, -6.303, 25.1], [-1.359, -4.354, 25.39], [-9.313, -8.124, 25.265], [-5.338, -9.401, 25.399], [-9.308, -1.678, 25.018], [-9.357, -5.142, 25.099]]}, "structure_relaxed_in_r2scan": {"lattice_angstrom": [[-8.015, 5.667, 0.0], [-4.007, -11.334, 0.0], [-0.61, -2.845, 43.586]], "species": ["Sn", "Sn", "Sn", "Sn", "Sn", "Sn", "Sn", "Sn", "Sn", "Sn", "Sn", "Sn", "Sn", "Sn", "Sn", "Se", "Se", "Se", "Se", "Se", "Zn", "Zn", "Zn", "Se", "Se", "Se", "Zn", "Se", "Zn", "Se", "Zn", "Zn", "Zn", "Zn", "Zn", "Zn", "Zn", "Zn", "Se", "Se", "Se", "Se", "Se", "Se", "Se", "Se", "Se", "Se", "Zn", "Zn", "Zn", "Zn", "Zn", "Se", "Se", "Se", "Se", "Se", "Zn", "Zn", "Zn", "Zn", "Zn", "Se", "Se", "Se", "Se", "Se", "Zn", "Zn", "Zn", "Zn", "Zn", "Se", "Se", "Se", "Se", "Se", "Zn", "Zn", "Zn", "Zn", "Zn", "Se", "Se", "Se", "Se", "Se", "Zn", "Zn", "Zn", "Zn", "Zn", "Se", "Se", "Se", "Se", "Se", "Zn", "Zn", "Zn", "Zn", "Zn", "Se", "Se", "Se", "Se", "Se", "Zn", "Zn", "Zn", "Zn", "Zn", "Se", "Se", "Se", "Se", "Se", "Zn", "Zn", "Zn", "Zn", "Zn", "Zn", "Zn", "Zn", "Zn", "Se", "Se", "Zn", "Se", "Se", "Se", "Se", "Zn", "Se", "Se", "Se", "Sn", "Sn", "Sn", "Sn", "Sn", "Se", "Sn", "Sn", "Sn", "Sn", "Sn", "Sn", "Sn", "Sn", "Sn", "Sn", "Sn", "Sn", "Sn", "Sn", "Sn", "Sn", "Sn", "Sn", "Sn", "Sn", "Sn", "Sn", "Sn", "Sn", "Sn", "Sn", "Sn", "Sn", "Sn", "Sn", "Sn", "Sn", "Sn", "Sn", "Sn", "Sn", "Sn", "Sn", "Sn", "Sn", "Sn", "Sn", "Sn", "Sn", "Sn", "Sn", "Sn", "Sn", "Sn", "Sn"], "cartesian_positions_angstrom": [[-6.533, 4.134, -16.363], [-2.492, -6.952, -16.255], [-6.713, -6.12, -16.095], [-2.964, 2.324, -16.06], [-6.715, -2.385, -16.388], [-2.829, -0.955, -16.16], [-2.994, -9.884, -16.043], [-7.107, 0.471, -16.131], [-3.379, -3.79, -15.828], [-5.46, 2.147, -14.541], [-5.82, -4.129, -14.286], [-1.133, 0.5, -14.233], [-1.306, -5.221, -14.18], [-6.051, -8.574, -12.357], [-9.973, -3.149, -12.508], [-8.035, -6.824, -12.109], [-3.982, -1.306, -12.193], [-7.988, 4.281, -12.086], [-7.97, -1.367, -12.11], [-3.944, -6.93, -12.183], [-5.921, -2.782, -11.985], [-5.929, 2.917, -12.035], [-2.03, -2.547, -11.656], [-2.001, 1.408, -9.974], [-5.993, 1.421, -10.077], [-5.981, -4.233, -10.002], [-4.024, -0.057, -10.108], [-2.0, -4.286, -10.001], [-7.992, -0.024, -10.066], [-10.013, -4.256, -9.977], [0.018, -0.046, -10.04], [-7.971, -5.668, -9.989], [-4.018, -5.707, -10.052], [-6.01, -8.477, -7.99], [-6.012, 2.804, -8.046], [-5.985, -2.823, -8.007], [-10.005, -2.805, -7.998], [-2.008, -2.836, -8.005], [-3.994, -1.398, -8.03], [-8.011, 4.239, -8.012], [-7.995, -1.405, -8.025], [-8.021, -7.09, -8.002], [-4.003, -7.078, -8.018], [-6.011, -4.25, -6.011], [-6.011, 1.417, -6.011], [-2.004, -4.25, -6.011], [-6.011, -9.918, -6.011], [-10.018, -4.25, -6.011], [-4.007, 0.0, -6.011], [-8.014, -5.667, -6.011], [0.0, 0.0, -6.011], [-4.007, -5.667, -6.011], [-8.014, 0.0, -6.011], [-4.007, -1.417, -4.007], [-8.014, -7.084, -4.007], [-8.014, 4.25, -4.007], [-4.007, -7.084, -4.007], [-8.014, -1.417, -4.007], [-6.011, -8.501, -4.007], [-6.011, -2.834, -4.007], [-10.018, -2.834, -4.007], [-2.004, -2.834, -4.007], [-6.011, 2.834, -4.007], [-6.011, -9.918, -2.004], [-6.011, -4.25, -2.004], [-10.018, -4.25, -2.004], [-2.004, -4.25, -2.004], [-6.011, 1.417, -2.004], [-4.007, -5.667, -2.004], [-4.007, 0.0, -2.004], [-8.014, 0.0, -2.004], [-4.007, -11.334, -2.004], [-8.014, -5.667, -2.004], [-4.007, -7.084, 0.0], [-4.007, -1.417, 0.0], [-8.014, -1.417, 0.0], [-8.014, 4.25, 0.0], [-8.014, -7.084, 0.0], [-2.004, -2.834, 0.0], [-6.011, -8.501, 0.0], [-6.011, 2.834, 0.0], [-10.018, -2.834, 0.0], [-6.011, -2.834, 0.0], [-2.004, -4.25, 2.004], [-6.011, -9.918, 2.004], [-6.011, 1.417, 2.004], [-10.018, -4.25, 2.004], [-6.011, -4.25, 2.004], [-4.007, -11.334, 2.004], [-4.007, -5.667, 2.004], [-8.014, -5.667, 2.004], [-8.014, 0.0, 2.004], [-4.007, 0.0, 2.004], [-8.014, 4.25, 4.007], [-4.007, -7.084, 4.007], [-8.014, -7.084, 4.007], [-8.014, -1.417, 4.007], [-4.007, -1.417, 4.007], [-10.018, -2.834, 4.007], [-2.004, -2.834, 4.007], [-6.011, -2.834, 4.007], [-6.011, 2.834, 4.007], [-6.011, -8.501, 4.007], [-10.018, -4.25, 6.011], [-2.004, -4.25, 6.011], [-6.011, -4.25, 6.011], [-6.011, 1.417, 6.011], [-6.011, -9.918, 6.011], [-8.014, 0.0, 6.011], [-4.007, -11.334, 6.011], [-4.007, 0.0, 6.011], [-8.014, -5.667, 6.011], [-4.007, -5.667, 6.011], [-7.982, -1.464, 7.936], [-4.025, -7.098, 7.983], [-8.03, -7.104, 8.004], [-8.021, 4.262, 8.053], [-4.015, -1.393, 8.039], [-10.022, -2.792, 7.97], [-2.019, -2.81, 8.02], [-6.027, 2.822, 8.04], [-5.972, -2.862, 8.022], [-6.027, -8.516, 8.018], [-7.997, -0.078, 9.896], [-8.006, -5.685, 9.99], [-4.022, -5.707, 9.987], [-7.998, 5.759, 10.001], [-1.984, -4.326, 9.974], [-9.985, -4.212, 9.954], [-4.017, -0.07, 10.143], [-6.018, -4.267, 10.017], [-6.037, 1.417, 10.085], [-2.039, 1.431, 10.035], [-8.105, -1.293, 12.002], [-6.032, -8.369, 11.94], [-7.932, 4.641, 12.212], [-4.063, -6.986, 12.038], [-8.074, -7.031, 12.057], [-3.72, -1.612, 12.265], [-6.177, -3.026, 12.616], [-10.078, -3.083, 12.462], [-1.553, -3.524, 12.596], [-6.329, 2.478, 12.668], [-6.027, -9.51, 14.177], [-7.468, -5.225, 14.043], [-3.688, -0.241, 14.76], [-2.653, -5.584, 14.626], [-11.835, -5.455, 14.721], [-6.984, -1.639, 15.31], [-5.239, -5.92, 15.789], [-9.62, -1.848, 16.556], [-5.721, 0.562, 16.687], [-1.632, -1.092, 16.637], [-6.009, 3.495, 16.645], [-9.337, -4.801, 16.326], [-1.686, -3.949, 16.848], [-5.837, -3.487, 17.202], [-5.723, -8.565, 16.866], [-3.595, -3.112, 18.943], [-3.567, -6.244, 18.791], [-7.708, 1.296, 18.922], [-3.475, -9.455, 18.618], [-7.752, -1.737, 18.944], [-3.631, -0.054, 18.73], [-7.662, 4.517, 18.928], [-7.699, -5.04, 18.961], [-7.924, -8.083, 18.746], [-5.465, 1.688, 20.952], [-5.563, -1.413, 21.007], [-5.69, -10.83, 20.99], [-5.542, -4.572, 21.005], [-1.439, -2.689, 21.007], [-9.679, -6.524, 21.127], [-5.479, -7.757, 20.637], [-9.692, -0.22, 21.12], [-9.484, -3.379, 20.903], [-3.579, -4.794, 23.259], [-3.539, -8.067, 23.064], [-7.508, -0.482, 23.105], [-11.586, -5.506, 23.163], [-7.553, -3.608, 23.226], [-3.465, -1.702, 23.095], [-7.466, 2.668, 23.252], [-7.305, -6.758, 22.907], [-3.524, 1.566, 23.27], [-5.328, -0.044, 25.139], [-5.468, -3.095, 25.367], [-1.422, -1.205, 25.232], [-5.401, -6.291, 25.165], [-1.413, -4.364, 25.406], [-9.376, -8.14, 25.535], [-5.331, -9.382, 25.39], [-9.447, -1.742, 25.19], [-9.382, -5.111, 25.132]]}}], "notes_on_the_results": {"notes": ["in cells 1, 3 and 4 the two interfaces together are rich in the semiconductor's anions, as the search could choose among a face's endings and add atoms; a real contact with fewer to draw on could have another barrier", "the chemical potentials given are in the middle of the range that the two crystals allow; the search could add or remove atoms at those, as if from a reservoir, and the interface energy includes what that gained; had the two crystals been their only source, with pure elements left over, the same cells would give about 0.9 J/m², or less if those elements reacted in turn", "in 2 of its 4 cells the two crystals have mixed, so the interface isn't abrupt: the barrier there is that of the mixed layer found, and not of the contact's own crystal and face, and the interface energy includes the heat of that reaction, as far as this thin cell and short search let it go", "the calculated gap is 0.2 to 0.4 eV narrower than the measured one"]}, "run_times": ["structure search with the learned potential PET-MAD, 5 runs (130 to 198 atoms): 447 to 1,121 s each on 16 vCPUs (AMD EPYC).", "r²SCAN relaxation in our DFT code, 2 runs (148 to 152 atoms): 332 to 690 s each on 16 vCPUs (AMD EPYC).", "r²SCAN single point in our DFT code (152 atoms): 388 s on 60 vCPUs (AMD EPYC).", "r²SCAN single point in our DFT code, 3 runs (148 to 198 atoms): 130 to 226 s each on 60 vCPUs (AMD EPYC).", "r²SCAN relaxation in our DFT code, 2 runs (194 to 198 atoms): 312 to 338 s each on 60 vCPUs (AMD EPYC)."]}